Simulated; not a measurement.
{"formula": "CuAlCl4", "space_group": "P-42c", "property": "effective masses", "method": {"name": "r²SCAN without spin–orbit coupling or phonons, as the bare bands' conductivity masses, averaged over each edge's carriers at 300 K", "program": "The DFT code and BoltzTraP2 26.3.1", "known_error": "We have no test on bands as narrow as its holes', whose masses depend strongly on the functional, and whose real carriers often hop as small polarons, while in our tests the electrons' masses of 12 semiconductors were 8% off HSE06's."}, "notes": ["A carrier's mass is the harmonic mean over directions.", "The distance to the next band is the least at one k-point, among the states within 0.1 eV of the edge.", "A density-of-states mass gives the effective density of states at 300 K, and can lie under the conductivity mass where a band isn't parabolic.", "The remaining notes are on the crystal's structure and ground state.", "r²SCAN puts Cu's and Ag's filled d levels too high, so such a compound's gap is typically 1 to 2 eV too narrow, and can close."], "structure": {"cell": {"a": 5.432, "c": 10.016}, "sites": [["Cu", "2e", 0, 0, 0], ["Al", "2b", 0.5, 0, 0.25], ["Cl", "8n", 0.2329, 0.2711, 0.6278]], "relaxed_in": "r²SCAN", "starting_structure": "a calculated one from the Materials Project"}, "values": {"electron_mass_mₑ": 0.43, "electron_masses_by_direction_mₑ": {"in the ab plane": 0.44, "along c": 0.4}, "electron_density_of_states_mass_mₑ": 0.42, "effective_density_of_conduction_states_at_300_K_per_cm3": 6.8e+18, "conduction_bottom_at": "Γ", "distance_to_the_next_conduction_band_eV": 1.32, "hole_mass_mₑ": 11, "hole_masses_by_direction_mₑ": {"in the ab plane": 14, "along c": 8.0}, "hole_density_of_states_mass_mₑ": 7.2, "effective_density_of_valence_states_at_300_K_per_cm3": 4.9e+20, "valence_top_at": "M", "distance_to_the_next_valence_band_eV": 0.0}, "ground_state": {"method": "r²SCAN", "program": "dft", "energy_above_hull_meV_per_atom": 0, "magnetic_order": "none"}, "run_times": {"this_property": ["r²SCAN single point with band energies, 3 runs (12 atoms, 36 k-points): from 12 s (bands at 19 k-points) to 41 s (bands at 61 k-points) on 4 vCPUs, summing to 68 s.", "r²SCAN single point with band energies, 3 runs (12 atoms, 36 k-points): from 11 s (bands at 91 k-points) to 20 s (bands at 320 k-points) on 16 vCPUs (AMD EPYC), summing to 51 s.", "BoltzTraP2, band interpolation and Boltzmann transport (12 atoms, 9 bands, 161 irreducible k-points): 10 s on 4 vCPUs (AMD EPYC).", "Together these used 19 vCPU-minutes."]}}